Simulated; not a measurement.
{"film": "amorphous In–Ga–Zn oxide (In:Ga:Zn = 1:2:1)", "defect": "an oxygen vacancy", "method": "Plane-wave PAW DFT in VASP 6.6.1, with the potentials In_d, Ga_d_GW, Zn, O and H, at 450 eV, in a periodic amorphous cell of about 72 metal atoms, made self-consistent at the one k-point (¼, ¼, ¼). Each run begins with a rough one in PBEsol, which in a charged cell gives a BRMIX warning, as it starts from neutral atoms. Every run is a single point at a structure that r²SCAN relaxed in our DFT code, in a cell that a learned potential had quenched. A defect's structure is a minimum from a search about one site. It needn't be the lowest there, nor its charge the stable one. The cell has one defect for about 100 O, and a uniform background cancels any charge. Its O are matched to the perfect film's by the least movement, which also names any vacant site, and a distance from the defect is from the nearest of that site and its H. r²SCAN and LAK are meta-GGAs, and HSE06 is a screened hybrid. A quadrupole coupling, as NMR sees it, is C_Q = eQV_zz/h, where V_zz is the largest principal value in size of the electric field gradient at the nucleus, with the atoms at rest and no spin. η is that tensor's asymmetry, from 0 to 1, and near 1 the sign of C_Q means little. Q is 2.85783 for ²H, −25.58 for ¹⁷O, 772 for ¹¹⁵In, 107 for ⁷¹Ga and 122 for ⁶⁷Zn, in mb (Pyykkö, Mol. Phys. 116, 1328, 2018), the last good to 8%. The cores are frozen, so their polarisation is left out. The atoms described are any H, any hydroxyl's O, the nearest metal to any H on metal and, where electrons are trapped, the nearby metal or pair of metals whose spheres gain most s electrons in r²SCAN. Beside an H, those must also match the metals that hold the electrons in our DFT code. If that leaves no O or no metal, the most changed one is added, which is that within 4 Å whose 1s level the defect moves most, up or down. In, Ga and Zn count as bonded to O within 2.65, 2.35 and 2.5 Å, and to H within 2.45, 2.2 and 2.25, and H to O within 1.3.", "film's_making": "The film is modelled by 8 cubic, periodic and stoichiometric cells of 171 atoms, with no surface and no hydrogen of their own. A learned potential cooled each from a melt, at 10 K/ps from 1,900 to 700 K, at no pressure. r²SCAN relaxed the cells to zero pressure, though a cube keeps a shear stress of about 1 GPa, and aged them: it put a vacancy (neutral, and +2) or a proton at each O, or a hydride beside each metal atom, relaxed, undid that and relaxed again, and kept any form that was over 0.04 eV lower with no O–O or metal–metal bond. A wider search can still find lower ones. A sputtered or ALD film isn't made so, and its structure may differ.", "known_errors": "Against PySCF's r²SCAN with all electrons in 11 small molecules, the gradients at In, Ga and Zn were on average 10 to 12% too small with the usual potentials, and 2 to 4% with semicore ones, which free the next s and p shells. With either they were about 4% too small at O, and 3% too large at H. In four cells of amorphous InGaZnO₄, semicore potentials raised In's by 10%, Ga's by 9% and Zn's by 4%. No value here is corrected for that. In five defects' cells with the usual potentials, a cutoff of 600 eV or four k-points moved an element's in r²SCAN by under 1% on average. No larger cell was tried, and no second code has repeated a film.", "lab_check": "Against seven measured couplings of Zn, Ga and O in crystalline oxides and hydroxides, r²SCAN's median miss was 20%, which misses our bar of 15%, LAK's 20% and HSE06's 18%. r²SCAN's were 20 to 26% too small at three Ga, 43% at the one Zn, and up to 17% too large at three O. With semicore potentials, which we tried afterwards, its median miss was 18%. We found none at In or H, or in a film.", "series": "Quadrupole couplings: oxygen vacancies in amorphous In–Ga–Zn oxide (In:Ga:Zn = 1:2:1)", "cell": {"name": "cell 2, site 80", "atoms_with_no_defect": "In18 Ga36 Zn18 O99", "side_Å": 12.88, "film's_density_g/cm³": 5.66}, "charge": "0", "metals_about_the_vacant_site_in_the_perfect_film": "InGa2", "atoms_within_4_Å_of_the_defect_or_described_below,_by_their_numbers_in_this_cell,_xyz_in_Å": "the vacant site: 0.00 0.00 0.00; In 1: 1.41 -0.63 0.16; Ga 42: 0.07 1.69 -0.43; Ga 39: -1.97 -0.61 -0.18; O 73: -1.38 0.83 -1.38; O 118: -1.39 -2.22 0.63; O 127: -2.30 0.33 1.41; O 108: 1.19 -2.65 -0.59; O 137: -0.87 2.85 0.72; O 117: 1.84 2.45 -0.17; O 103: 1.58 0.81 2.65; O 109: -2.10 -1.58 -2.00; O 131: 3.09 -0.63 -1.19; Ga 29: -0.41 -3.51 -0.28; O 154: 3.12 -1.03 1.43; O 166: -0.58 -1.45 3.34; O 89: -0.04 3.34 -1.67; Ga 40: -1.64 -0.23 -3.36; Zn 62: -2.36 -0.85 2.92; O 95: -3.86 -0.18 -0.67; In 13: -2.75 2.32 1.59; O 115: 2.37 1.43 -2.83", "nuclei": [{"nucleus": "¹⁷O of atom 127", "is": "the most changed O within 4 Å", "neighbours_(and_how_many_O_each_metal_has)": "Ga at 1.87 Å (5 O), Zn at 1.92 Å (4 O), In at 2.04 Å (5 O)", "from_the_defect_Å": 2.71, "in_the_perfect_film": "Ga at 1.88 Å (4 O), Zn at 2.01 Å (4 O), In at 2.16 Å (5 O), In at 2.49 Å (7 O)", "moved_from_there_Å": 0.47, "in_the_perfect_film_in_r²SCAN": {"C_Q_MHz": -3.84, "η": 0.75}, "C_Q_MHz": {"r²SCAN": 5.25, "LAK": 4.9, "HSE06": 5.46}, "η": {"r²SCAN": 0.61, "LAK": 0.63, "HSE06": 0.61}}, {"nucleus": "¹¹⁵In of atom 1", "is": "a metal with a share of the trapped electrons", "neighbours": "O at 2.16, 2.16 and 2.17 Å; nearest metal Ga at 2.75 Å", "from_the_defect_Å": 1.55, "in_the_perfect_film": "O at 2.06, 2.08, 2.09, 2.11 and 2.53 Å; nearest metal In at 3.05 Å", "moved_from_there_Å": 0.68, "s_electrons_gained_in_r²SCAN": 0.19, "in_the_perfect_film_in_r²SCAN": {"C_Q_MHz": -213, "η": 0.81}, "C_Q_MHz": {"r²SCAN": -380, "LAK": -392, "HSE06": -407}, "η": {"r²SCAN": 0.36, "LAK": 0.34, "HSE06": 0.37}}, {"nucleus": "⁷¹Ga of atom 42", "is": "a metal with a share of the trapped electrons", "neighbours": "O at 1.89, 1.94, 1.95 and 2.07 Å; nearest metal In at 2.75 Å", "from_the_defect_Å": 1.75, "in_the_perfect_film": "O at 1.85, 1.89, 1.91, 1.93 and 2.09 Å; nearest metal Ga at 2.85 Å", "moved_from_there_Å": 0.27, "s_electrons_gained_in_r²SCAN": 0.06, "in_the_perfect_film_in_r²SCAN": {"C_Q_MHz": 12.7, "η": 0.47}, "C_Q_MHz": {"r²SCAN": 21.8, "LAK": 22.3, "HSE06": 22.4}, "η": {"r²SCAN": 0.14, "LAK": 0.1, "HSE06": 0.15}}], "other_atoms_within_4_Å": {"columns": "the atom (and its neighbours), its distance from the defect in Å, C_Q in MHz in the perfect film in r²SCAN, the same here in r²SCAN, LAK and HSE06, and η here in r²SCAN", "rows": ["Ga 39 (5 O, was 4 O) 2.06 -5.9 21.8 22.2 22.7 0.18", "O 73 (InGa3, was In2Ga2) 2.12 3.46 2.60 2.43 2.69 0.58", "O 118 (Ga2, was InGa2) 2.70 4.66 -4.76 -4.47 -4.99 0.92", "O 108 (In2Ga) 2.96 5.10 5.07 4.64 5.34 0.58", "O 137 (InGa2Zn, was InGa2) 3.07 4.32 3.30 3.17 3.43 0.76", "O 117 (InGa2) 3.07 4.59 4.56 4.30 4.69 0.20", "O 103 (In2Ga) 3.19 3.56 3.90 3.66 4.16 0.04", "O 109 (InGa3) 3.30 4.02 -2.53 -2.51 -2.57 0.68", "O 131 (In2Ga) 3.37 5.50 4.99 4.70 5.18 0.76", "Ga 29 (4 O) 3.54 17.2 15.8 16.0 16.6 0.68", "O 154 (In2Ga) 3.58 4.61 5.17 4.76 5.40 0.40", "O 166 (InGaZn) 3.68 4.28 -3.97 -3.81 -4.14 0.96", "O 89 (InGa3) 3.73 -3.22 -2.44 -2.24 -2.61 0.67", "Ga 40 (5 O) 3.75 -29.6 15.0 15.0 15.4 0.48", "Zn 62 (4 O) 3.85 28.9 30.9 31.4 31.1 0.27", "O 95 (In2Ga2) 3.92 3.27 -1.77 -1.75 -1.79 0.71", "In 13 (5 O) 3.94 -212 -278 275 293 0.99", "O 115 (Ga2Zn) 3.96 4.05 3.15 2.95 3.26 0.28"]}, "run_times": ["r²SCAN ground state, with core levels and field gradients, in VASP, 2 runs (170 to 171 atoms): 745 to 955 s each on 16 vCPUs (AMD EPYC).", "LAK ground state, with core levels and field gradients, in VASP (170 atoms): 493 s on 16 vCPUs (AMD EPYC).", "HSE06 ground state, with core levels and field gradients, in VASP (170 atoms): 2,464 s on 16 vCPUs (AMD EPYC)."]}